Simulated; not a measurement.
{"molecule": "SF3Br", "what": "The cross section and rate for the ionisation of bromotrifluorosulfur by electrons, with its polarisability, in the gas", "formula": "BrF3S", "about": "Each species is calculated as one molecule in vacuum, in its lowest form found. Molecules are chosen to fill series, and some have never been made.", "series": ["The ions of MF3Br, in the gas", "The ions of SF3X, in the gas", "The ions of SFₙBr, in the gas"], "method": {"structure": "The lowest form found of the neutral, a singlet, from starts that the learned potential OrbMol-v2 proposed. It was relaxed in ωB97X-D3(BJ), in PySCF.", "cross_section": "The binary-encounter-Bethe (BEB) model of Kim and Rudd (Phys. Rev. A 50, 3954), a formula with no fitted constant, on the binding and kinetic energies of Hartree–Fock orbitals from PySCF 2.15.1. Those are in def2-TZVP. The level with the largest share (77%) of the orbital that ωB97X-D3(BJ)'s ion lacks is moved to ωB97M-V's vertical ionisation energy, as is any that lies above that, and the others keep Hartree–Fock's energies, which are often too deep. The rates depend strongly on those levels, so they're rougher than the peak. It's the total over all the ions that a collision gives, but leaves out excitation followed by autoionisation. Orbitals of like energies are listed together. Atoms beyond Ne have that basis uncontracted, and SBKJC core potentials, after Huo and Kim (Chem. Phys. Lett. 319, 576). Ionisation from those cores is left out.", "on_G₀W₀'s_levels": "The same sum, on ωB97X-D3(BJ)'s orbitals in that basis, with their binding energies from PySCF's G₀W₀ (density-fitted, by analytic continuation), and with no level moved. Each estimates a band of the photoelectron spectrum, without spin–orbit coupling, though beyond about 20 eV a real band often breaks up into satellites. Levels that DFT puts deeper than 40 eV only keep DFT's energies, and are marked so. A level's make-up is Löwdin's, in the free atoms' orbitals.", "dipole_and_polarisability": "ωB97M-V without its VV10 term, in PySCF, with all electrons in x2c-TZVPPall and diffuse functions. The polarisability is the electronic part alone, from the dipole in small static fields."}, "checks_against_measurements": ["On 13 measured peak cross sections of main-group molecules (etchants, CO2 and halides of Si, Ga, Ge and Sn), BEB on Hartree–Fock's levels is off by a mean of 1.54 Å² (20.6%), and it misses the limits that were set beforehand (20% in values, 50% in their differences, and 85% of those with the right sign). Its mean signed error is -9.8%, and its largest is 3.71 Å². Its differences between related molecules are 38% off, and 10 of the 11 that are clearly not zero have the right sign. On those 13, BEB on G₀W₀'s levels is off by 22.7%, and misses the limits too. On 7 more (alcohols, oxides of nitrogen and C2H2), which are too few to judge, the two are off by 12.5% and 20.6%, or 16.1% and 19.5% with a rough value for SiMe4.", "The rates, and the cross sections away from the peak, aren't checked.", "On 240 measured photoelectron bands up to 20 eV, of 50 small closed-shell molecules with no metal (matched in order), G₀W₀ is off by a mean of 0.24 eV (1.6%) and at most 1.0 eV, which passes the limit of 3% that was set beforehand. On 58 measured first bands of closed shells, many with heavy atoms, G₀W₀ is off by a mean of 0.15 eV (1.3%) and at most 0.5 eV, which passes the limit of 3% that was set beforehand. Radicals' aren't checked.", "On 16 measured polarisabilities (of hydrides, halides, three metallocenes and OsO4), ωB97M-V is off by a mean of 0.31 Å³ (3.6%), which passes the limit of 6% that was set beforehand, as do its trends. It had no case like this one, so this counts as unchecked."], "vertical_ionisation_energy_eV": {"ωB97M-V": 11.73, "PBE0-D3(BJ)": 11.56, "r²SCAN-D4": 11.34, "B2GP-PLYP-D3(BJ)": 11.77, "CCSD(T)": 11.82}, "Hartree–Fock_orbitals_[binding_eV,kinetic_eV,electrons]": [[12.6, 24.5, 2], [12.6, 32.7, 2, "moved to the ionisation energy"], [13.5, 40.0, 2], [15.5, 60.7, 2], [17.3, 92.0, 2], [17.8, 86.0, 2], [18.6, 78.8, 4], [20.0, 77.9, 2], [21.4, 65.2, 4], [22.3, 71.9, 2], [27.2, 42.7, 2], [31.0, 23.8, 2], [43.5, 102.1, 4], [46.7, 91.7, 2], [716.4, 1013.4, 6]], "BEB_cross_section_Å²": {"12 eV": 0.0233, "15 eV": 0.584, "20 eV": 1.91, "30 eV": 4.57, "50 eV": 7.37, "70 eV": 8.38, "100 eV": 8.66, "200 eV": 7.51, "500 eV": 4.75, "1000 eV": 2.97}, "its_peak": {"eV": 96, "Å²": 8.67}, "BEB_rate_coefficient_for_Maxwellian_electrons_m³_per_s": {"kT = 2 eV": {"value": 7.6e-17, "with_the_methods'_highest_and_lowest_ionisation_energies": [7.4e-17, 8.6e-17]}, "kT = 3 eV": {"value": 8.4e-16, "with_the_methods'_highest_and_lowest_ionisation_energies": [8.2e-16, 9.1e-16]}, "kT = 5 eV": {"value": 7e-15, "with_the_methods'_highest_and_lowest_ionisation_energies": [6.9e-15, 7.3e-15]}, "kT = 10 eV": {"value": 4.5e-14, "with_the_methods'_highest_and_lowest_ionisation_energies": [4.5e-14, 4.6e-14]}}, "on_G₀W₀'s_levels": {"G₀W₀_levels_[binding_eV,kinetic_eV,electrons,make-up]": [[11.8, 29.2, 2, "89% Br 4p"], [11.9, 49.7, 2, "33% F 2p, 32% Br 4p"], [12.5, 35.5, 2, "70% Br 4p, 20% F 2p"], [14.2, 71.9, 2, "70% F 2p, 22% Br 4p"], [14.8, 93.9, 2, "99% F 2p"], [15.5, 84.1, 2, "93% F 2p"], [16.0, 75.9, 4, "86% F 2p"], [17.4, 78.7, 2, "95% F 2p"], [18.7, 56.7, 2, "62% F 2p, 24% S 3p"], [19.5, 62.9, 2, "61% F 2p"], [19.7, 70.7, 2, "73% F 2p"], [24.1, 45.5, 2, "28% F 2p, 27% S 3s"], [26.9, 24.6, 2, "60% Br 4s"], [37.1, 101.8, 4, "88% F 2s"], [40.0, 87.7, 2, "74% F 2s"], [674.6, 1012.8, 6, "100% F 1s", "DFT's"]], "BEB_cross_section_Å²": {"12 eV": 0.0212, "15 eV": 0.725, "20 eV": 2.47, "30 eV": 5.6, "50 eV": 8.71, "70 eV": 9.79, "100 eV": 10.0, "200 eV": 8.62, "500 eV": 5.41, "1000 eV": 3.37}, "its_peak": {"eV": 93, "Å²": 10.1}, "BEB_rate_coefficient_for_Maxwellian_electrons_m³_per_s": {"kT = 2 eV": 9.8e-17, "kT = 3 eV": 1.1e-15, "kT = 5 eV": 8.8e-15, "kT = 10 eV": 5.5e-14}, "agreement": "Its first level, at 11.84 eV, is within 1% of ωB97M-V's vertical ionisation energy without its spin–orbit shift. Its peak is 16% above that on Hartree–Fock's levels, and its rate at kT = 3 eV is 28% above theirs."}, "in_ωB97M-V": {"dipole_moment_D": 0.94, "mean_polarisability_Å³": 7.39}, "atoms_in_ωB97X-D3(BJ)_Å": "S 0.000 0.000 0.000; F 1.462 -0.793 -0.123; F -0.579 -1.100 -0.957; F -1.555 0.595 0.106; Br -0.236 -0.843 1.995", "run_times": ["ωB97X-D3(BJ) relaxations of a neutral species, with its vibrations, and its single points in four functionals and with spin–orbit coupling, and its ions at that structure, its Hartree–Fock orbitals and its dipole in small fields, in PySCF (5 atoms): 569 s on 4 vCPUs (AMD EPYC).", "ωB97X-D3(BJ) single points of a neutral and its cation, with the neutral's Hartree–Fock orbitals and G0W0 levels, in PySCF (5 atoms): 80 s on 4 vCPUs (Intel Xeon)."]}